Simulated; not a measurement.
{"formula": "YBiIrO6", "space_group": "P-31c", "property": "electric field gradients and quadrupole couplings", "method": {"name": "r²SCAN", "program": "dft", "known_error": "These runs use the DFT code's usual PAW data, as the ground state did."}, "notes": ["Spin–orbit coupling is left out, which can move the gradients at and beside Bi and Ir. In our tests it moved some heavy elements' by next to nothing, and Bi's in Bi₂Se₃ by over half.", "The gradients are those of the magnetic state, whose order, uneven filling of the orbitals or slight distortion can give a site a gradient or an asymmetry that the structure's symmetry forbids. Where it makes a site's atoms differ, the largest is given. An NQR line leaves out the hyperfine field of that order, which would split it.", "The gradient at Ir depends on how its open d shell is filled, which spin–orbit coupling, left out here, can change. In our tests on four salts of Fe with nearly degenerate d orbitals, the splittings were mostly 1.6 to 3 times too large.", "The remaining notes are on the crystal's structure and ground state.", "The ground state's two gaps alone don't show whether spin–orbit coupling has inverted the bands.", "With spin–orbit coupling a gap in r²SCAN is usually too narrow, unless the bands are inverted, so it needn't be nearer the real one than the gap without.", "The magnetic orders were compared without spin–orbit coupling, which is strong on Ir, and can change which is lowest.", "r²SCAN can choose the wrong magnetic order, or give one to a crystal that really has none."], "caution": "The crystal's structure or ground state is in some doubt; see the notes after the results.", "structure": {"cell": {"a": 5.529, "c": 9.447}, "sites": [["Y", "2c", "1/3", "2/3", 0.25], ["Bi", "2b", 0, 0, 0], ["Ir", "2d", "2/3", "1/3", 0.25], ["O", "12i", 0.0413, 0.3787, 0.6346]], "relaxed_in": "r²SCAN", "starting_structure": "a calculated one from the Alexandria database"}, "values": {"sites": {"Y": {"Vzz_1e21_V_per_m2": 6.91, "asymmetry": 0.0}, "Bi": {"Vzz_1e21_V_per_m2": -4.26, "asymmetry": 0.0, "Vzz_axis": "along c", "isotope": "209Bi", "quadrupole_coupling_size_MHz": 43.5, "highest_NQR_line_MHz": 7.24}, "Ir": {"Vzz_1e21_V_per_m2": 3.96, "asymmetry": 0.0, "isotope": "191Ir", "quadrupole_coupling_size_MHz": 78.2, "highest_NQR_line_MHz": 39.1}, "O": {"Vzz_1e21_V_per_m2": 8.7, "asymmetry": 0.33, "isotope": "17O", "quadrupole_coupling_size_MHz": 5.38, "highest_NQR_line_MHz": 1.58}}}, "ground_state": {"method": "r²SCAN", "program": "dft", "energy_above_hull_meV_per_atom": 85, "magnetic_order": "antiferromagnetic"}, "notes_on_the_results": {"notes": ["The gradients are for atoms at rest. Vzz is the tensor's principal value of largest size. A coupling is the size of eQVzz/h, for the isotope's tabulated quadrupole moment Q (Stone, IAEA, INDC(NDS)-0833, 2021, and for Bi arXiv:2503.19488).", "By Löwdin's projections in the DFT code, Bi's p orbital along the axis of Vzz holds 0.51 electrons, and the two across it 0.49 each on average. These counts move charge from anions to cations, so they compare only between sites with like neighbours, and to about 0.03 electron. In our tests an imbalance of under 0.2 electron followed the gradient poorly.", "The gradient at Ir is less sure than the known error says.", "The remaining notes are on the crystal's structure and ground state.", "Without a U, the gap in r²SCAN of a compound with moments on an open d shell can be several times too narrow."]}, "run_times": {"this_property": ["r²SCAN single point with electric field gradients (18 atoms, 196 k-points, spin-polarised): 3.7 min on 4 vCPUs (Intel Xeon).", "r²SCAN single point (18 atoms, 196 k-points, spin-polarised): 32 s on 16 vCPUs (AMD EPYC).", "Together these used 23 vCPU-minutes."]}}